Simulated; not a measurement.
{"formula": "Mg6Ni16Si7", "space_group": "Fm-3m", "property": "relaxed structure and formation energy", "method": {"name": "r²SCAN", "program": "dft", "known_error": "On alloys and other crystals with few anions or none in our tests, it missed measured formation enthalpies by 0.05 eV per atom and volumes by 1.5% on average. Its competing phases and elements may have used one too. Put on one zero, their energies agreed within 0.13 meV per atom in nine of ten, but about one magnetic run in fifty ended in another state."}, "notes": ["A learned potential took the relaxation's first steps, and DFT finished it. No distortion of lower symmetry was looked for, except any that an order of spins or orbitals brings, so the crystal may be unstable against one.", "The hull is built from a list of measured and predicted phases of these elements, in the same method. Most of those were relaxed by a learned potential and then loosely by DFT, which in a few left the potential's cell as it was.", "In our tests the cohesive energies of 22 transition metals missed by 0.4 eV per atom on average, and a compound carries its elements' errors in proportion.", "The states at the Fermi level are averaged over about 0.1 eV.", "A label such as Ni1 counts that element's sites, in the structure's order.", "The formation energy is relative to hcp Mg, ferromagnetic fcc Ni and diamond Si.", "Our list of phases has no other structure of this formula, so none was compared."], "structure": {"cell": {"a": 11.206}, "sites": [["Mg", "24e", 0.2951, 0, 0], ["Ni", "32f", 0.118, 0.118, 0.118], ["Ni", "32f", 0.3314, 0.3314, 0.3314], ["Si", "4a", 0, 0, 0], ["Si", "24d", 0, 0.25, 0.25]], "relaxed_in": "r²SCAN", "before_relaxation": {"source": "a calculated one from the Materials Project", "space_group": "Fm-3m", "cell": {"a": 11.198}, "sites": [["Mg", "24e", 0.2957, 0, 0], ["Ni", "32f", 0.118, 0.118, 0.118], ["Ni", "32f", 0.3316, 0.3316, 0.3316], ["Si", "4a", 0, 0, 0], ["Si", "24d", 0, 0.25, 0.25]]}}, "values": {"formation_energy_eV_per_atom": -0.534, "energy_above_hull_meV_per_atom": 0, "cohesive_energy_eV_per_atom": 4.58, "band_gap_eV": 0.0, "states_at_fermi_level_per_eV_per_atom": 0.58, "unenhanced_sommerfeld_coefficient_mJ_per_K2_per_mol_of_atoms": 1.37, "density_g_per_cm3": 6.05, "volume_Å3_per_atom": 12.13, "magnetic_order": "none", "dimensions_of_bonding": 3, "is_polar": false, "nearest_neighbours_Å": {"Ni–Si": 2.29, "Mg–Ni": 2.7}, "neighbours": {"Mg": "8 Ni (4 at 2.70 and 4 at 2.73 Å), 4 Si at 2.85 Å and 4 Mg at 3.25 Å [1 more Si at 3.31 Å]", "Ni1": "4 Si (1 at 2.29 and 3 at 2.47 Å), 6 Ni (3 at 2.52 and 3 at 2.64 Å) and 3 Mg at 2.73 Å", "Ni2": "3 Si at 2.29 Å, 6 Ni (3 at 2.52 and 3 at 2.58 Å) and 3 Mg at 2.70 Å", "Si1": "8 Ni at 2.29 Å [cube]", "Si2": "8 Ni (4 at 2.29 and 4 at 2.47 Å) and 4 Mg at 2.85 Å [icosahedron]"}, "shortest_distances_of_other_pairs_Å": {"Si–Si": 3.96}, "lowest_mixture_of_other_formulas": [{"formula": "Mg2Ni3Si", "space_group": "R-3m", "share_of_atoms": 0.552, "formation_energy_eV_per_atom": -0.444, "structure_is_from": "the Materials Project"}, {"formula": "Ni2Si", "space_group": "Pnma", "share_of_atoms": 0.379, "formation_energy_eV_per_atom": -0.529, "structure_is_from": "the Materials Project"}, {"formula": "MgNiSi", "space_group": "Pnma", "share_of_atoms": 0.069, "formation_energy_eV_per_atom": -0.431, "structure_is_by_analogy": true}], "energy_above_that_mixture_meV_per_atom": -59}, "measured": ["Measurements find no magnetic order, down to 5 K, from the magnetic susceptibility, on a polycrystal (Holman et al., arXiv:0708.0179, 2007)."], "notes_on_the_results": {"notes": ["The relaxed crystal is itself among the listed phases, one from the Materials Project, and the Materials Project or the COD lists a sample in its space group.", "No lower state came from starting with parallel or opposed spins. The first, coarse run had moments, which died in the relaxation."]}, "run_times": {"relaxation_and_ground_state": ["The learned potential PET-OMat, first guess at the structure, which DFT may not use (29 atoms): 8 s on 4 vCPUs (Intel Xeon).", "r²SCAN single point, 3 runs (29 atoms): from 14 s (5×5×5 k-mesh, light settings) to 25 s (3×3×3 k-mesh, spin-polarised) on 4 vCPUs (AMD EPYC), summing to 54 s.", "r²SCAN single point, 9 runs: from 9 s (29 atoms, 5×5×5 k-mesh, spin-polarised, light settings) to 80 s (58 atoms, 64 k-points, spin-polarised, light settings) on 16 vCPUs (AMD EPYC), summing to 4.5 min.", "r²SCAN relaxation, 2 runs (29 atoms, 5×5×5 k-mesh, spin-polarised, 5 steps): 20 to 32 s each on 16 vCPUs.", "r²SCAN single point with band energies (29 atoms, 5×5×5 k-mesh, bands at 47 k-points): 12 s on 16 vCPUs (AMD EPYC).", "Together these used 93 vCPU-minutes."]}}